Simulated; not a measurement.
{"formula": "CeFe4P12", "space_group": "Im-3", "property": "relaxed structure and ground state", "method": {"name": "PBEsol", "program": "dft", "in_general": "The crystal is relaxed with density functional theory in a plane-wave PAW code, using PBEsol, a GGA functional, with spin. DFT starts from a learned potential's guess (PET-MAD or PET-OMat) where that lies near the starting structure, and from the starting structure too where the guess goes far. A few collinear magnetic orders are tried wherever a moment survives, and the relaxation keeps the starting symmetry unless such an order lowers it. All this is at 0 K, for perfectly ordered crystals, without zero-point energy, spin–orbit coupling, a Hubbard U or long-range dispersion forces."}, "notes": ["Ce's 4f electrons are in the valence. Functionals often place such levels poorly, and we haven't tested PBEsol on them."], "values": {"volume_Å3_per_atom": 13.44, "density_g_per_cm3": 5.34, "formation_energy_eV_per_atom": -0.792, "band_gap_eV": 0.46, "least_direct_gap_eV": 0.54, "magnetic_order": "none"}, "structure": {"cell": {"a": 7.703}, "sites": [["Ce", "2a", 0, 0, 0], ["Fe", "8c", 0.25, 0.25, 0.25], ["P", "24g", 0, 0.1527, 0.3503]], "relaxed_in": "PBEsol", "starting_structure": "a calculated one from the Materials Project", "before_relaxation": {"space_group": "Im-3", "cell": {"a": 7.751}, "sites": [["Ce", "2a", 0, 0, 0], ["Fe", "8c", 0.25, 0.25, 0.25], ["P", "24g", 0, 0.1509, 0.3515]]}}, "notes_on_the_results": {"notes": ["Relaxed CeFe₄P₁₂: space group Im-3, 17 atoms in the primitive cell, 13.44 Å³ per atom, 5.34 g/cm³", "Neighbours: Ce has 12 P at 2.94 Å and 8 Fe at 3.34 Å [distorted CeP₁₂ icosahedron]. Fe has 6 P at 2.21 Å and 2 Ce at 3.34 Å [FeP₆ octahedron, angles 83 to 97°]. P has 2 Fe at 2.21 Å, 2 P at 2.31 and 2.35 Å and 1 Ce at 2.94 Å. The shortest Fe–Fe distance is 3.85 Å.", "Formation energy: −0.792 eV per atom, from fcc Ce (space group Fm-3m), hcp Fe (space group P6_3/mmc, antiferromagnetic in PBEsol, unlike the real metal; PBEsol puts this form 37 meV per atom lower than bcc Fe) and black P (space group Cmce; measured enthalpies usually start from red P or else from white P, which lies higher).", "Magnetism: no moments. No lower state came from starting with parallel or opposed spins.", "Band gap (PBEsol): 0.46 eV, indirect, from Γ to N. The least direct gap is 0.54 eV, at Γ."]}, "run_times": {"this_calculation": ["PBEsol single point, 6 runs: from 5 s (17 atoms, 4×4×4 k-mesh, light settings) to 83 s (34 atoms, 54 k-points, spin-polarised, light settings) on 4 vCPUs (Intel Xeon), summing to 3.8 min.", "PBEsol single point, 2 runs (spin-polarised, light settings): 12 s (34 atoms, 54 k-points) and 13 s (17 atoms, 5×5×5 k-mesh) on 16 vCPUs (AMD EPYC).", "PBEsol relaxation (17 atoms, 5×5×5 k-mesh, 5 steps): 40 s on 4 vCPUs (Intel Xeon).", "PBEsol single point with band energies, 2 runs (17 atoms, 5×5×5 k-mesh): 8 s (bands at 9 k-points) and 16 s (bands at 35 k-points) on 4 vCPUs (Intel Xeon).", "Together these used 26 vCPU-minutes."]}}